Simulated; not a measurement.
{"formula": "SrAu3Zn2", "space_group": "Cmcm", "property": "Mössbauer parameters", "of": {"nucleus": "197Au"}, "method": {"name": "r²SCAN", "program": "dft", "known_error": "Those of linear gold(I) were 11 to 38% too small, and those of square-planar gold(III) up to 1.9 mm/s off, most of all where the measured one is near zero."}, "notes": ["Spin–orbit coupling is left out, which can move the gradients at and beside Au. In our tests it moved some heavy elements' by next to nothing, and Bi's in Bi₂Se₃ by over half.", "Where the asymmetry is near 1, the signs and Vzz's axis say little.", "The line was fitted to shifts from −1.47 to +2.45 mm/s, so one outside that range may be further off."], "values": {"sites": {"Au1": {"isomer_shift_mm_per_s": null, "quadrupole_splitting_mm_per_s": -1.66, "Vzz_1e21_V_per_m2": -14.2, "asymmetry": 0.81, "Vzz_axis": "along a"}, "Au2": {"isomer_shift_mm_per_s": null, "quadrupole_splitting_mm_per_s": -2.38, "Vzz_1e21_V_per_m2": -20.2, "asymmetry": 0.84, "Vzz_axis": "at 32° to its shortest bond (to Zn)"}}}, "structure": {"cell": {"a": 10.677, "b": 8.758, "c": 5.356}, "sites": [["Sr", "4c", 0, 0.1895, 0.25], ["Au", "4c", 0, 0.566, 0.25], ["Au", "8g", 0.1888, 0.7821, 0.25], ["Zn", "8e", 0.2888, 0, 0]], "relaxed_in": "r²SCAN", "starting_structure": "a calculated one from the Alexandria database"}, "ground_state": {"method": "r²SCAN", "program": "dft", "energy_above_hull_meV_per_atom": 6, "magnetic_order": "none"}, "notes_on_the_results": {"notes": ["The parameters are for atoms at rest. Velocities are for the γ ray of 77.3 keV. The splitting has the sign of eQVzz, for the ground level's tabulated quadrupole moment Q of +547 mb (Stone, IAEA, INDC(NDS)-0833, 2021). A site's number counts its element's sites in the structure's order.", "At Au1 the isomer shift comes out as +3.52 mm/s.", "At Au2 the isomer shift comes out as +4.00 mm/s.", "By Löwdin's projections in the DFT code, Au1's d orbitals hold 9.75 electrons, and dxy + dx²−y² − (dxz + dyz)/2 − dz² is +0.02, with z along the axis of Vzz; Au2's d orbitals hold 9.76 electrons, and dxy + dx²−y² − (dxz + dyz)/2 − dz² is +0.03, with z along the axis of Vzz. These counts move charge from anions to cations, so they compare only between sites with like neighbours, and to about 0.03 electron. A positive imbalance makes Vzz more positive, but uneven p orbitals, which aren't counted, often outweigh it.", "The isomer shift is against a source in Pt, from the density at the nucleus by a straight line that is fitted to the measured shifts of 12 sites. It misses those by nearly a fifth of their range, so the shift isn't given as a value."]}, "run_times": {"this_property": ["r²SCAN single point with electric field gradients (12 atoms, 720 k-points): 86 s on 4 vCPUs (Intel Xeon).", "r²SCAN single point with electric field gradients on a coarser k-mesh as a check (12 atoms, 360 k-points): 22 s on 4 vCPUs (Intel Xeon).", "r²SCAN single point (12 atoms, 360 k-points): 17 s on 16 vCPUs (AMD EPYC).", "Together these used 12 vCPU-minutes."]}}